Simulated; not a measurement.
{"formula": "Li(NH3)BH4", "space_group": "Pnma", "property": "point defect", "of": {"defect": "H vacancy", "site": ["H", "4c", 0.2629, 0.25, 0.9454]}, "method": {"name": "r²SCAN+rVV10 supercell at one k-point, searched from several starting structures in PBEsol, corrected for its size, and set against HSE06's band edges", "program": "VASP 6.6.1, with our DFT code for the band edges and the permittivity, and pydefect 0.10.1 for the correction", "known_error": "This sort of defect wasn't checked systematically, but donors' levels deeper than 0.1 eV were 0.4 eV from measured ones on average, and anion vacancies' 0.6 eV; formation energies were 0.5 eV off for Schottky and Frenkel pairs, nearly all in halides, and a like calculation of neutral oxygen vacancies was 0.8 eV off."}, "notes": ["The remaining notes are on the crystal's structure and ground state.", "The gap in r²SCAN+rVV10 is typically 20 to 30% too narrow, by our tests."], "caution": "Some of these results are doubtful; see the notes after them.", "structure": {"cell": {"a": 5.673, "b": 4.392, "c": 14.001}, "sites": [["Li", "4c", 0.1235, 0.25, 0.0737], ["B", "4c", 0.0785, 0.25, 0.8998], ["N", "4c", 0.4235, 0.25, 0.15], ["H", "4c", 0.2629, 0.25, 0.9454], ["H", "4c", 0.3876, 0.25, 0.2212], ["H", "4c", 0.408, 0.25, 0.5459], ["H", "8d", 0.0291, 0.0666, 0.3616], ["H", "8d", 0.0714, 0.0261, 0.8487]], "relaxed_in": "r²SCAN+rVV10", "starting_structure": "a calculated one from the Materials Project"}, "values": {"host_band_gap_eV": 7.38, "stable_charges": [1, 0, -1], "transition_levels": [{"charges": "+1/0", "above_valence_band_eV": 4.48, "below_conduction_band_eV": 2.9}, {"charges": "0/-1", "above_valence_band_eV": 5.8, "below_conduction_band_eV": 1.58}], "formation_energy_with_fermi_level_at_valence_band_top_eV": {"+1": -2.65, "0": 1.83, "-1": 7.63}, "formation_energy_with_fermi_level_in_mid_gap_eV": 1.04, "growth_for_these_energies": {"chemical_potentials_from_elements_at_0_K_eV": {"H": -0.03}, "in_equilibrium_with": ["solid BN from the Materials Project", "solid LiH from the Materials Project"]}, "unpaired_electrons": {"+1": 0, "0": 1, "-1": 0}, "capture_of_a_carrier": {"charge_before": 0, "captures": "hole", "zero_phonon_line_eV": 4.48, "relaxation_energy_eV": 2.48, "mean_phonon_energy_meV": 54, "huang_rhys_factor": 46.0, "classical_barrier_to_nonradiative_capture_eV": 0.4, "emission_peak_if_radiative_eV": 2.0, "emission_width_at_300_K_eV": 0.98}}, "ground_state": {"method": "r²SCAN+rVV10", "program": "our DFT code", "energy_above_hull_meV_per_atom": 0, "magnetic_order": "none"}, "notes_on_the_results": {"notes": ["Charges from +3 to −1 were calculated, in a supercell of 160 atoms whose images lie 10.5 Å apart. There, at one mean-value k-point, away from Γ, VASP relaxed twelve defect structures with PBEsol, and then, with r²SCAN+rVV10, the best at each charge that the defect held. A relaxation stops, often at its first step in the second functional, once it is predicted to gain under 4 meV more in the first or 8 meV in the second, and that gain is counted. One that runs out of steps may have up to 50 meV left. The size correction (after Kumagai and Oba) uses a static permittivity of 3.2 to 8.5 by axis. Of two sites it is on the one that is lowest at a charge of +1, by 0.00 eV in PBEsol. Its other charges were started only there, and on another site its levels may differ. Of the five sites that H has, only three were calculated.", "Aligned by the mean electrostatic potential, HSE06's valence-band top lies 0.70 eV below r²SCAN+rVV10's, and its conduction-band bottom 0.40 eV above r²SCAN+rVV10's, whose gap is 6.28 eV with the supercell's settings. Unless it is said below, a deep level stays put while those edges move, so its depth changes by that edge's shift.", "At a charge of +1, one H atom nearby moves 1.9 Å, into the empty site (so that the vacancy is then on that atom's site), and then has 1 B at 1.21 Å, while one other H atom moves 1.2 Å towards the site. At a charge of 0, with one unpaired electron and 73% of the atoms' spin on one B, one H atom nearby moves 1.9 Å, into the empty site (so that the vacancy is then on that atom's site), and then has 1 B at 1.21 Å. At a charge of −1, one H atom nearby moves 2.2 Å, to lie between two empty sites, and then has 1 B at 1.22 Å, while 3 other H atoms move 1.4 to 1.6 Å.", "By these energies the crystal can't form from H₂ and N₂ at 1000 K and 1 bar (−0.71 eV for H and −1.03 eV for N), so the growth that needs the least of those gases is taken, whether or not it is the best.", "At a charge of 0 the defect can capture a hole from the valence-band top, which frees 4.48 eV. The atoms then move, by 5.9 amu^½ Å in mass-weighted distance, and give 2.48 eV to phonons, so the emission peaks at 2.00 eV. Of that relaxation, 0.47 eV is the correction for the cell's size, mostly for the ions' polarisation beyond it. The motion and its forces are only those within the cell. By the forces that set off that motion, the phonons' mean energy is 54 meV, and so the Huang–Rhys factor is 46. That makes the band 0.86 eV wide at half its height in the cold, and 0.98 eV at 300 K. The two states' parabolas cross 0.40 eV up, which is the classical barrier to capture without light. Any error in HSE06's gap passes into these energies. Stiff modes rule the phonons' mean energy, so the Huang–Rhys factor is a lower bound. The hole is taken from its band's edge, though by this method it first traps itself in this crystal, by 1.60 eV, which would lower the zero-phonon line by as much. In our tests in GaN, this method's emission peaks were 0.15 to 0.9 eV too low.", "It didn't settle on every site, so a lower one may have been missed.", "With the Fermi level less than 2.65 eV above the valence-band top its energy is below zero, so it would form until it had pushed the Fermi level back.", "At a charge of +1 and 0 the vacancy has moved from the site that is named to a neighbouring one, which may be of another kind. Only the nearest neighbours are listed, so longer bonds may be left out. HSE06 often makes so wide a gap too narrow, by a few tenths of an eV or, in the widest, by over 2 eV, so levels may lie further from one edge or both than is given, and one just inside the true gap may be missed. The edges' error also passes into the formation energies of charged states, and of those with a shallow or localised carrier."]}, "run_times": {"this_property": ["Our DFT code, r²SCAN single point (40 atoms, 24 k-points): 7 s on 4 vCPUs (Intel Xeon 6975P-C).", "Our DFT code, r²SCAN single point (40 atoms, 112 k-points): 5 s on 16 vCPUs (AMD EPYC).", "Our DFT code, r²SCAN single point with band energies, 3 runs (40 atoms): from 12 s (64 k-points, bands at 4 k-points) to 17 s (24 k-points, bands at 78 k-points) on 4 vCPUs, summing to 42 s.", "Our DFT code, HSE06 single point (40 atoms, 18 k-points): 31 s on 16 vCPUs (AMD EPYC).", "Our DFT code, r²SCAN DFPT Γ-point phonons, permittivity and Born charges with their ground state (40 atoms, 24 k-points, further k-points of its own for the field's response): 2.1 min on 4 vCPUs (Intel Xeon Platinum 8488C).", "pydefect, finite-size charge corrections, 13 runs: 2 to 4 s each on 4 vCPUs, summing to 42 s.", "Its runs, timed or not, include those on the perfect crystal, and any on an element, but not those behind its hull of competing phases."]}}